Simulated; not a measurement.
{"material": "A free film of monoclinic (P2₁/c) ZrO2 with (111) faces, 2 layers of cations thick, at its crystal's own lattice, with 4 × (H2O taken up) on each face of the cell", "series": ["A free film of monoclinic (P2₁/c) ZrO2 with (111) faces, 2 layers of cations thick, at its crystal's own lattice, with both faces ended alike. What changes is the ending.", "A free film of monoclinic (P2₁/c) ZrO2 with (111) faces, at its crystal's own lattice, with 4 × (H2O taken up) on each face of the cell. What changes is the thickness.", "A free film of a compound in the phase monoclinic (P2₁/c) with (111) faces, 2 layers of cations thick, at its crystal's own lattice, with 4 × (H2O taken up) on each face of the cell. What changes is the compound.", "A free film of ZrO2 with faces that come from the fluorite cube's {111}, 2 layers of cations thick, at its crystal's own lattice, with 4 × (H2O taken up) on each face of the cell. What changes is the phase and its face."], "method": "Plane-wave PAW DFT in VASP 6.6.1, with static nuclei and a 600 eV cutoff, on a neutral periodic film of Zr8O24H16 with 14 Å of vacuum and a dipole correction. It was cut from the crystal's r²SCAN+rVV10 structure (indexed on a cell of 5.130, 5.234 and 5.291 Å at 90.0°, 99.1° and 90.0°), with a face of 7.328 × 7.442 Å at 115.0°. Energies are on a 1×2 k-mesh that is shifted off Γ. Levels are on a 2×2 one with Γ, which can miss a band's edge, and so are HSE06's energies, as differences from r²SCAN+rVV10's. One-shot HSE06 is HSE06's energy and levels on r²SCAN+rVV10's orbitals, without self-consistency. There is no vibrational energy, substrate or electrode. The learned potential PET-MAD, with an electrostatic term of ours, relaxed 723 arrangements of a face on 1 cut of the crystal, with the inside held, and then 48 whole films. It also relaxed 3 starts made from the forms that like films take at another thickness or strain, in a smaller cell or in a like compound. With steps from PET-MAD, r²SCAN+rVV10 relaxed 3 structures, and this is the lowest that keeps the phase. The others ended +0.06 and +0.06 eV from it. No larger cell was searched, and no other phase unless this film or a like one fell into it. Every atom was free, with no symmetry. The other functionals' values are single points on that structure and on its crystal's. By our own marks, a film keeps its phase if at most a twentieth of its middle layers' bonds break, as few are new, and as vectors they lie within 0.42 Å of the crystal's on average. A bond that moves by over 1.2 Å counts as broken.", "known_errors": ["r²SCAN+rVV10's adsorption energies of water, with no vibrations, against 10 heats measured on oxides' powders: 39% off on average (our mark is 25%), and 10 are too large in size; the changes between them are 59% off (mark 50%), and 26 of 33 go the right way. This missed our marks.", "r²SCAN+rVV10's adsorption energies of water and ammonia, with no vibrations, against 6 from thermal desorption off single faces of TiO2 and MgO: 24% off on average (our mark is 25%), and 5 are too large in size; the changes between them are 40% off (mark 50%), and 6 of 6 go the right way. This met our marks.", "r²SCAN+rVV10's surface energies with water, against 7 measured on powders: 62% off on average (our mark is 25%), and 0 are too large in size; the changes between them are 92% off (mark 50%), and 13 of 17 go the right way. This missed our marks.", "The crystals' ionisation energies in HSE06, one-shot or self-consistent, against 9 from photoemission on oxides and GaN: 7% off on average (our mark is 10%), and 3 are too large in size; the changes between them are 71% off (mark 50%), and 24 of 27 go the right way. This missed our marks.", "A search with twice the effort, from another seed, found a lower form, by over 0.02 J/m², in 3 of 34 films with an ending or moved ions that keep their phase. The largest gain was 0.09 J/m², or 8% of their mean surface energy.", "The records give the forms so found, but a film with no such start may have missed as much.", "With hydrogen on the faces, the levels depend on which of several nearly tied arrangements is lowest. In 33 of our first 94 watered films with several forms, those within 0.1 eV of each other differed by over 0.5 eV in the vacuum's step, and by up to 1.9 eV, or 30% of an ionisation energy.", "In PBEsol, Quantum ESPRESSO's energies for each area differ from VASP's by 1.1% on average, in 82 of our bare films.", "On average over the 319 of our bare ZrO2 films that had both, one-shot HSE06 differs from self-consistent HSE06 by 0.2% in the energy for each area, +0.05 eV (+0.6%) in the ionisation energy and +0.12 eV (+2.4%) in the gap."], "thickness_at_the_crystal's_density_nm": 0.57, "r²SCAN+rVV10_phase": "Of the 28 bonds that its middle has as cut, it has broken 0, and it has made 0 new. As vectors they lie 0.19 Å from the crystal's. The coordination there is 6.6. So it keeps its phase.", "energies": {"about": "The film's energy over that of its crystal and the gases, for the area of its two faces, so it's their mean. The cell takes up 8 H2O, as free molecules at 0 K.", "surface_energy_J_per_m2": {"r²SCAN+rVV10": -0.175, "r²SCAN": -0.196, "PBEsol": -0.23, "LDA": -0.51, "one-shot HSE06": -0.072, "HSE06": -0.078}, "the_compound's_usual_phase": "monoclinic (P2₁/c)", "the_film's_energy_over_that_phase's_crystal_and_the_gases_meV_per_cation": {"r²SCAN+rVV10": -134.6, "r²SCAN": -150.9, "PBEsol": -177.5, "LDA": -393.3, "one-shot HSE06": -55.3, "HSE06": -60.0}, "coverage": "8.09 × (H2O taken up) per nm²", "energy_of_the_change_from_the_bare_film_eV": {"for": "each (H2O taken up)", "r²SCAN+rVV10": -1.306, "r²SCAN": -1.163, "PBEsol": -1.146, "LDA": -1.545, "one-shot HSE06": -0.997, "HSE06": -1.001, "methods_agree_on_the_sign": "yes"}}, "r²SCAN+rVV10_stress": {"about": "The film's stress beyond its crystal's, as the mean of its two faces. It's positive where a face would shrink, and x is along the cell's first axis.", "surface_stress_N_per_m": {"xx": 1.31, "yy": -0.37, "xy": -0.35}}, "levels_eV": {"the_top's_vacuum_over_the_bottom's": {"r²SCAN+rVV10": 0.02, "r²SCAN": 0.02, "PBEsol": 0.01, "LDA": 0.02, "HSE06": 0.02}, "about_the_edges": "Against the vacuum beside each face. The film's own edges are its last filled and first empty levels, wherever in the film they lie. The crystal's edges are those of the bulk, placed by the mean potential at the middle layers' cations, so they leave out surface states and confinement.", "the_film's_own_edges": {"r²SCAN+rVV10": {"top": {"ionisation_energy": 6.52, "electron_affinity": 1.94}, "bottom": {"ionisation_energy": 6.5, "electron_affinity": 1.92}, "gap": 4.58}, "one-shot HSE06": {"top": {"ionisation_energy": 7.27, "electron_affinity": 1.46}, "bottom": {"ionisation_energy": 7.26, "electron_affinity": 1.44}, "gap": 5.82}, "HSE06": {"top": {"ionisation_energy": 7.25, "electron_affinity": 1.53}, "bottom": {"ionisation_energy": 7.24, "electron_affinity": 1.52}, "gap": 5.72}}, "the_crystal's_edges": {"r²SCAN+rVV10": {"top": {"ionisation_energy": 6.46, "electron_affinity": 2.31}, "bottom": {"ionisation_energy": 6.44, "electron_affinity": 2.3}, "gap": 4.15}, "one-shot HSE06": {"top": {"ionisation_energy": 7.19, "electron_affinity": 1.88}, "bottom": {"ionisation_energy": 7.17, "electron_affinity": 1.86}, "gap": 5.31}, "HSE06": {"top": {"ionisation_energy": 7.18, "electron_affinity": 1.96}, "bottom": {"ionisation_energy": 7.16, "electron_affinity": 1.94}, "gap": 5.22}}, "change_in_the_crystal's_ionisation_energy_from_the_bare_film_as_the_faces'_mean": {"r²SCAN+rVV10": -0.74, "one-shot HSE06": -0.75, "HSE06": -0.73, "methods_agree_on_the_sign": "yes"}}, "r²SCAN+rVV10_structure": {"about": "Coordinations are Hoppe's effective ones, with their weighted bond lengths. An anion's charge is Bader's, with its hydrogens'. A face's anions are those down to 1.2 Å under its outer layer of cations.", "space_group_within_0.05_A": "P-1", "its_cut_leaves_two_like_faces": true, "the_crystal": {"coordination": 6.7, "bond_A": 2.143, "bader_charge_e": 2.67, "anions": ["4 O on 3 cations at 2.10 Å, -1.31 e", "4 O on 4 cations at 2.21 Å, -1.36 e"]}, "layers_of_cations_from_the_top": {"coordination": [6.6, 6.6], "bond_A": [2.142, 2.142], "bader_charge_e": [2.68, 2.68]}, "spacings_between_them_A": [2.851], "their_changes_from_the_crystal's_percent": [0.4], "each_face's_anions_and_any_foreign_ones_inside": {"top": ["4 O on 3 cations at 2.12 Å, -1.31 e", "2 O on 4 cations at 2.19 Å, -1.35 e", "2 OH on 1 cation at 2.13 Å, -0.70 e", "2 OH on 2 cations at 2.17 Å, -0.70 e", "2 OH2 on 1 cation at 2.40 Å, +0.01 e"], "bottom": ["4 O on 3 cations at 2.12 Å, -1.31 e", "2 O on 4 cations at 2.19 Å, -1.35 e", "2 OH on 1 cation at 2.13 Å, -0.70 e", "2 OH on 2 cations at 2.17 Å, -0.70 e", "2 OH2 on 1 cation at 2.40 Å, +0.01 e"]}, "cell_A": [[7.328, 0.0, 0.0], [-3.15, 6.743, 0.0], [0.0, 0.0, 22.0]], "fractional_positions": {"H": "0.0881 0.0842 0.6820; 0.9501 0.8609 0.6776; 0.8774 0.4047 0.6746; 0.3487 0.7094 0.6727; 0.1259 0.6870 0.6666; 0.6137 0.5738 0.6610; 0.5284 0.2521 0.6510; 0.5871 0.8178 0.6221; 0.0631 0.3050 0.3783; 0.1258 0.8733 0.3483; 0.0361 0.5491 0.3395; 0.5242 0.4350 0.3338; 0.3016 0.4133 0.3277; 0.7733 0.7160 0.3253; 0.7052 0.2668 0.3232; 0.5638 0.0445 0.3180", "O": "0.9501 0.9910 0.6743; 0.2680 0.7850 0.6656; 0.8610 0.5091 0.6526; 0.5018 0.5979 0.6456; 0.4174 0.2057 0.6228; 0.0778 0.3218 0.6014; 0.6203 0.9434 0.5982; 0.0363 0.8223 0.5782; 0.2676 0.6489 0.5411; 0.6657 0.5106 0.5362; 0.2322 0.1530 0.5239; 0.8272 0.2275 0.5158; 0.8228 0.8956 0.4846; 0.4179 0.9698 0.4765; 0.9844 0.6130 0.4640; 0.3822 0.4742 0.4592; 0.6137 0.3007 0.4224; 0.0298 0.1796 0.4022; 0.5725 0.8013 0.3989; 0.2342 0.9180 0.3774; 0.1483 0.5251 0.3548; 0.7874 0.6109 0.3475; 0.3819 0.3374 0.3349; 0.7024 0.1354 0.3261", "Zr": "0.3381 0.9479 0.5691; 0.9201 0.0396 0.5669; 0.3770 0.4382 0.5653; 0.9403 0.5045 0.5585; 0.7094 0.6185 0.4417; 0.2729 0.6847 0.4351; 0.7297 0.0833 0.4334; 0.3119 0.1750 0.4314"}}, "run_times": ["a crystal's r²SCAN+rVV10 relaxation in VASP, with steps from PET-MAD, 10 runs (12 to 24 atoms): 274 to 1,537 s each on 16 vCPUs (AMD EPYC, Intel Xeon).", "a search of the faces with the learned potential PET-MAD, 5 runs (24 to 48 atoms): 127 to 611 s each on 16 vCPUs (AMD EPYC, Intel Xeon).", "a film's r²SCAN+rVV10 relaxation in VASP, with steps from PET-MAD, 4 runs (24 to 48 atoms): 234 to 1,144 s each on 16 vCPUs (AMD EPYC, Intel Xeon).", "relaxations with the learned potential PET-MAD, 2 runs (48 atoms): 40 to 45 s each on 8 vCPUs (AMD EPYC).", "a film's single points in VASP, in r²SCAN+rVV10, r²SCAN, PBEsol and the LDA, with Bader's charges by critic2, 2 runs (24 to 48 atoms): 435 to 516 s each on 16 vCPUs (AMD EPYC, Intel Xeon).", "a film's one-shot HSE06 single point in VASP, after one in r²SCAN+rVV10, 2 runs (24 to 48 atoms): 272 to 599 s each on 16 vCPUs (AMD EPYC).", "a film's HSE06 single point in VASP, after one in r²SCAN+rVV10 (48 atoms): 2,839 s on 32 vCPUs (AMD EPYC).", "a crystal's single points in VASP, in r²SCAN+rVV10, r²SCAN, PBEsol and the LDA, with Bader's charges by critic2 (12 atoms): 274 s on 8 vCPUs (AMD EPYC).", "a crystal's one-shot HSE06 single point in VASP, after one in r²SCAN+rVV10, 2 runs (12 atoms): 165 to 197 s each on 8 vCPUs (AMD EPYC, Intel Xeon).", "a crystal's HSE06 single point in VASP, after one in r²SCAN+rVV10, 2 runs (12 atoms): 995 to 1,148 s each on 32 vCPUs (AMD EPYC, Intel Xeon).", "a crystal's single points in VASP, in r²SCAN+rVV10, r²SCAN, PBEsol and the LDA, with Bader's charges by critic2 (12 atoms): 179 s on 16 vCPUs (AMD EPYC).", "a film's HSE06 single point in VASP, after one in r²SCAN+rVV10 (24 atoms): 1,768 s on 16 vCPUs (AMD EPYC).", "a crystal's r²SCAN+rVV10 relaxation in VASP, with steps from PET-MAD, 2 runs (12 atoms): 330 to 446 s each on 8 vCPUs (Intel Xeon).", "a molecule's r²SCAN+rVV10 relaxation in VASP, and its single points in the other functionals (3 atoms): 457 s on 16 vCPUs (AMD EPYC)."]}